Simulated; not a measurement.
{"formula": "Ca2Ir", "space_group": "I4/mcm", "property": "Mössbauer parameters", "of": {"nucleus": "193Ir"}, "method": {"name": "r²SCAN", "program": "dft", "known_error": "These runs use's own PAW data, which differ from the ground state's."}, "notes": ["Spin–orbit coupling is left out, which can move the gradients at and beside Ir. In our tests it moved some heavy elements' by next to nothing, and Bi's in Bi₂Se₃ by over half."], "structure": {"cell": {"a": 6.996, "c": 6.167}, "sites": [["Ca", "8h", 0.187, 0.687, 0], ["Ir", "4a", 0, 0, 0.25]], "relaxed_in": "r²SCAN", "starting_structure": "a calculated one from the Alexandria database"}, "values": {"sites": {"Ir": {"isomer_shift_mm_per_s": 1.51, "quadrupole_splitting_mm_per_s": -4.37, "Vzz_1e21_V_per_m2": -28.3, "asymmetry": 0, "Vzz_axis": "along c (towards a neighbouring Ir)"}}}, "ground_state": {"method": "r²SCAN", "program": "dft", "energy_above_hull_meV_per_atom": 53, "magnetic_order": "none"}, "notes_on_the_results": {"notes": ["The parameters are for atoms at rest. Velocities are for the γ ray of 73 keV. The splitting has the sign of eQVzz, for the ground level's tabulated quadrupole moment Q of +751 mb (Stone, IAEA, INDC(NDS)-0833, 2021).", "By Löwdin's projections in the DFT code, Ir's d orbitals hold 8.37 electrons, and dxy + dx²−y² − (dxz + dyz)/2 − dz² is +0.09, with z along the axis of Vzz. These counts move charge from anions to cations, so they compare only between sites with like neighbours, and to about 0.03 electron. A positive imbalance makes Vzz more positive, but uneven p orbitals, which aren't counted, often outweigh it.", "The isomer shift is against Ir metal, from the density at the nucleus by a straight line that is fitted to the measured shifts of 7 sites. So few sites make the known error itself unsure, and five of them are complex ions, which we calculated in salts of our own choice."]}, "run_times": {"this_property": ["r²SCAN single point with electric field gradients (6 atoms, 14×14×14 k-mesh): 81 s on 4 vCPUs (Intel Xeon).", "r²SCAN single point with electric field gradients on a coarser k-mesh as a check (6 atoms, 11×11×11 k-mesh): 34 s on 4 vCPUs (Intel Xeon).", "r²SCAN single point (6 atoms, 576 k-points): 11 s on 4 vCPUs (AMD EPYC).", "Together these used 8.4 vCPU-minutes."]}}